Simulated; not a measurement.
{"formula": "Co5PdS8", "space_group": "F-43m", "property": "band gap", "method": {"name": "HSE06, without phonons or spin–orbit coupling", "program": "dft", "known_error": "In our tests HSE06 and r²SCAN disagreed on which magnets are half-metals, as on Co₂MnSi and Co₂FeSi, and we have no test of one spin's gap against measurement."}, "notes": ["HSE06 exaggerates a metal's splitting of the spins, and can make a half-metal of one that really has no such gap, or no moments.", "The calculation keeps the crystal's symmetry, so it could miss a gap that needs orbitals or charges to order, or atoms to pair.", "Spin–orbit coupling, which is left out, can open a gap in a partly filled 4d or 5d shell.", "The remaining notes are on the crystal's structure and ground state.", "Without a U, r²SCAN can turn an insulating sulfide or selenide with moments into a metal, as r²SCAN did GaV₄S₈ in our tests, though most such metals had no gap in HSE06 either.", "r²SCAN can give a metal moments that are too large, or that the real one lacks, and can choose the wrong order."], "structure": {"cell": {"a": 9.485}, "sites": [["Co", "4a", 0, 0, 0], ["Co", "16e", 0.6246, 0.6246, 0.6246], ["Pd", "4c", 0.25, 0.25, 0.25], ["S", "16e", 0.3906, 0.3906, 0.3906], ["S", "16e", 0.8641, 0.8641, 0.8641]], "relaxed_in": "r²SCAN", "starting_structure": "a calculated one from the Alexandria database"}, "values": {"band_gap_eV": 0.0, "gap_of_one_spin_eV": 1.48}, "ground_state": {"method": "r²SCAN", "program": "dft", "energy_above_hull_meV_per_atom": 27, "band_gap_eV": 0.0, "magnetic_order": "ferromagnetic"}, "notes_on_the_results": {"notes": ["It is a half-metal in HSE06: the minority spin has a gap of 1.48 eV, with the Fermi level about 0.4 eV above the gap's lower edge.", "In r²SCAN it isn't a half-metal."]}, "run_times": {"this_property": ["HSE06 single point with band energies, 2 runs (14 atoms, 4×4×4 k-mesh, bands at 6 k-points, spin-polarised): 75 to 85 s each on 16 vCPUs (AMD EPYC).", "PBEsol+U single point, 2 runs (14 atoms, 16 k-points, spin-polarised): 8 s each on 4 vCPUs (AMD EPYC).", "PBEsol+U search for the lowest filling of the orbitals (14 atoms, 16 k-points, spin-polarised, light settings): 13 s on 4 vCPUs (AMD EPYC).", "Together these used 45 vCPU-minutes."]}}